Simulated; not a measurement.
{"formula": "MgHgSe2", "space_group": "P-4m2", "property": "point defect", "of": {"defect": "Li on Hg's site"}, "method": {"name": "r²SCAN+rVV10 supercell at one k-point, searched from several starting structures in PBEsol, corrected for its size, and set against HSE06's band edges", "program": "VASP 6.6.1, with our DFT code for the band edges and the permittivity, and pydefect 0.10.1 for the correction", "known_error": "Twenty-four acceptors' levels were 0.26 eV from measured ones on average, and mostly too deep; formation energies were 0.5 eV off for Schottky and Frenkel pairs, nearly all in halides, and a like calculation of neutral oxygen vacancies was 0.8 eV off."}, "notes": ["Charges from +1 to −1 were calculated, in a supercell of 48 atoms whose images lie 11.3 Å apart. There, at one mean-value k-point, away from Γ, VASP relaxed nine defect structures with PBEsol, and then, with r²SCAN+rVV10, the best at each charge that the defect held. A relaxation stops, often at its first step in the second functional, once it is predicted to gain under 4 meV more in the first or 8 meV in the second, and that gain is counted. One that runs out of steps may have up to 50 meV left. The size correction (after Kumagai and Oba) uses a static permittivity of 10.6 to 14.7 by axis.", "This Li has no valence electron left to give once the defect's charge is −1, so at +1 the further holes are on the host's atoms. Only the nearest neighbours are listed, so longer bonds may be left out.", "The remaining notes are on the crystal's structure and ground state.", "Without spin–orbit coupling, a narrow gap in r²SCAN+rVV10 of a compound of Sb, Te, Hg or Tl can be too wide as well as too narrow."], "caution": "Some of these results are doubtful; see the notes after them.", "structure": {"cell": {"a": 4.298, "c": 5.941}, "sites": [["Mg", "1a", 0, 0, 0], ["Hg", "1c", 0.5, 0.5, 0.5], ["Se", "2g", 0, 0.5, 0.2355]], "relaxed_in": "r²SCAN+rVV10", "starting_structure": "a guess, made by putting other elements into a structure that a learned potential had relaxed, and scaling its cell"}, "values": {"host_band_gap_eV": 1.51, "stable_charges": [1, -1], "transition_levels": [{"charges": "+1/-1", "above_valence_band_eV": 0.22, "below_conduction_band_eV": 1.29}], "formation_energy_with_fermi_level_at_valence_band_top_eV": {"+1": 0.69, "-1": 1.13}, "formation_energy_with_fermi_level_in_mid_gap_eV": 0.37, "growth_for_these_energies": {"favours_the_defect": "most", "chemical_potentials_from_elements_at_0_K_eV": {"Li": -2.1, "Hg": -0.44}, "in_equilibrium_with": ["the phases into which the crystal would decompose, in its place", "solid HgSe from the Materials Project", "solid MgSe from the Materials Project", "solid Li₂Se from the Materials Project", "solid MgSe₂ from the Materials Project"]}}, "ground_state": {"method": "r²SCAN+rVV10", "program": "our DFT code", "energy_above_hull_meV_per_atom": 37, "magnetic_order": "none"}, "notes_on_the_results": {"notes": ["Aligned by the mean electrostatic potential, HSE06's valence-band top lies 0.28 eV below r²SCAN+rVV10's, and its conduction-band bottom 0.21 eV above r²SCAN+rVV10's, whose gap is 1.02 eV with the supercell's settings. These values leave out spin–orbit coupling, which narrows the ground state's gap by 0.10 eV. Unless it is said below, a deep level stays put while those edges move, so its depth changes by that edge's shift.", "The level (+1/−1) takes more than one electron at once (negative U), and there the charge 0 lies 0.16 eV higher by a hydrogen-like estimate.", "At a charge of −1, it has 4 Se at 2.55 Å, where Hg had 4 Se at 2.66 Å. At a charge of +1, it has 4 Se at 2.43 to 2.57 Å, where Hg had 4 Se at 2.66 Å, and lies 0.5 Å off the site, and 2 Se atoms have moved 1.0 Å off their sites, and two Se have formed a bond of 2.43 Å.", "These energies put the crystal 37 meV per atom above its competing phases of other formulas, so it is taken as level with them, which narrows the chemical potentials' range or fixes them.", "With the Fermi level less than 0.38 eV below the conduction-band bottom its energy is below zero, so it would form until it had pushed the Fermi level back.", "Another form of this crystal is 2 meV per atom lower, so this one may be unstable to a distortion that this supercell can't hold."]}, "run_times": {"this_property": ["Our DFT code, r²SCAN single point, 2 runs (4 atoms): 6 s (96 k-points) and 11 s (360 k-points) on 4 vCPUs (AMD EPYC).", "Our DFT code, r²SCAN single point with band energies, 2 runs (4 atoms, 96 k-points): 6 s (bands at 3 k-points) and 12 s (bands at 78 k-points) on 4 vCPUs (AMD EPYC).", "Our DFT code, HSE06 single point with band energies (4 atoms, 245 k-points, bands at 3 k-points): 43 s on 16 vCPUs (AMD EPYC).", "Our DFT code, r²SCAN single point with band energies (4 atoms, 245 k-points, bands at 4 k-points): 6 s on 4 vCPUs (AMD EPYC).", "Our DFT code, r²SCAN DFPT Γ-point phonons, permittivity and Born charges with their ground state (4 atoms, 192 k-points, 800-point k-mesh for the density and further k-points of its own for the field's response): 79 s on 4 vCPUs (AMD EPYC).", "Our DFT code, r²SCAN DFPT Γ-point phonons with their ground state (4 atoms, 768 k-points): 23 s on 16 vCPUs (AMD EPYC).", "pydefect, finite-size charge corrections, 8 runs: 2 to 3 s each on 4 vCPUs (AMD EPYC), summing to 18 s.", "Its runs, timed or not, include those on the perfect crystal, and any on an element, but not those behind its hull of competing phases."]}}